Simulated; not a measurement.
{"formula": "SrAl2", "space_group": "Fd-3m", "property": "surface energy and work function", "of": {"face": "(1 0 0)", "termination": "half a plane of Sr, with 2 Al at 1.03 Å beneath it as cut"}, "method": {"name": "r²SCAN on a slab", "program": "dft", "known_error": "In our r²SCAN tests, work functions were 0.2 eV too low on average and up to 0.7 (37 faces of 16 crystals), and five elements' mean surface energies within 21% of measurement; compounds' are untested."}, "notes": ["The surface stress is rough: in our test on one face of a metal, it went from 0.8 to 1.9 N/m with the mesh and the thickness.", "The cut leaves half of one plane on each side, and a face that ends in a whole plane can have very different values.", "The cut breaks 29.3 Sr–Al (3.43 Å), 11.7 Al–Al (2.92 Å) and 5.9 Sr–Sr (3.58 Å) bonds per nm², for the two new faces together.", "The slab is bare and stoichiometric. A learned potential (PET-OMat) chose its cut and starting positions, from which r²SCAN relaxed it. A reconstruction may have been missed, and no other thickness was tried.", "The remaining notes are on the crystal's structure and ground state.", "A real form can lie above another if it is made at high pressure or temperature. DFT can also misrank two forms, as r²SCAN puts rutile above anatase, and hcp Co above bcc."], "caution": "The crystal's structure or ground state is in some doubt; see the notes after the results.", "values": {"surface_energy_J_per_m2": 0.92, "work_function_eV": 2.7, "tensile_surface_stress_averaged_over_directions_N_per_m": 0.4, "outer_atoms_move_out_from_slab_middle_A": {"Sr": 0.07}}, "structure": {"origin_choice": 2, "cell": {"a": 8.262}, "sites": [["Sr", "8a", 0.125, 0.125, 0.125], ["Al", "16d", 0.5, 0.5, 0.5]], "relaxed_in": "r²SCAN", "starting_structure": "a calculated one from the Materials Project", "slab": {"atoms": 48, "thickness_A": 16.5, "surface_cell": {"a": 8.26, "b": 8.26, "gamma": 90.0}}}, "ground_state": {"method": "r²SCAN", "program": "dft", "energy_above_hull_meV_per_atom": 16, "magnetic_order": "none"}, "notes_on_the_results": {"notes": ["Another cut of this face gives 0.92 J/m², as the mean of its two sides.", "Another cut of this face gives 0.84 J/m².", "The remaining notes are on the crystal's structure and ground state.", "The crystal lies 16 meV per atom above another structure of this formula, one from the Materials Project in space group Imma."]}, "run_times": {"this_property": ["The learned potential PET-OMat, first guess at the structure, which DFT may not use (6 atoms): 11 s on 4 vCPUs (AMD EPYC).", "The learned potential PET-OMat, screening and relaxations of candidate slabs, 4 runs (at most 112 atoms): from 38 s (1 face) to 3.0 min (7 faces) on 16 vCPUs (AMD EPYC), summing to 5.5 min.", "r²SCAN relaxation in a fixed cell, 7 runs (cell with vacuum): from 13 s (18 atoms, 49 k-points, 4 steps) to 63 s (48 atoms, 28 k-points, 5 steps) on 16 vCPUs (AMD EPYC), summing to 4.1 min.", "r²SCAN single point, 10 runs: from 12 s (18 atoms, 100 k-points, cell with vacuum) to 54 s (48 atoms, 50 k-points, cell with vacuum) on 16 vCPUs (AMD EPYC), summing to 5.1 min.", "r²SCAN single point, 3 runs (6 atoms): from 27 s (1,400 k-points) to 47 s (1,610 k-points) on 4 vCPUs (AMD EPYC), summing to 1.7 min.", "Together these used 4.0 vCPU-hours.", "These runs were for 7 cuts of its faces together."]}}